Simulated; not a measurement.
{"material": "amorphous Sc₀.₇Y₀.₃O₁.₅ on GaN", "family": "amorphous insulators on GaN and silicon carbide", "design": {"channel": "GaN", "host": "Sc", "guest": "Y", "share": 0.3, "nitrogen": 0}, "what": "one periodic stack of amorphous Sc₀.₇Y₀.₃O₁.₅ and GaN(0001), with two interfaces", "formula": "Ga120Sc31Y13H18N120O75", "method": "Quenched from the melt with the learned potential PET-MAD, and partly relaxed in r²SCAN with the channel's inner planes held. The barriers use this stack's line-up, HSE06 edges for the channel, and dielectric-dependent PBE0 edges for the vibrating glass. The channel is two mirrored halves, whose backs are capped with hydrogen and face each other across a gap.", "check_against_measurements": {"summary": "Barriers for holes were compared with 18 photoemission values from three groups, mostly of simple oxides on GaN. A change of insulator within one group's values was 0.63 eV off, against 1.03 eV for predicting no change, but among the metal oxides alone it was hardly better than predicting no change. Barriers for electrons failed the same check (1.6 eV off, no better than no change), and oxynitrides, the interface's own dipole and the other properties are unchecked.", "properties": {"barrier for holes": {"bar": "missed, with an error in a change of 0.63 eV, where 0.5 was allowed and predicting no change gives 1.03", "least_change_taken_as_resolved": "0.65 eV"}}, "failed": {"barrier for electrons": "an error in a change of 1.63 eV, against a bar of 0.50 and 1.60 for predicting no change"}}, "known_limit": "Against 12 measured cases on GaN and SiC, ten of this method's conduction edges were within about 0.8 eV, as often high as low. MgO's was about 3 eV too low, and that of an oxide of Al and Ti 1.5 eV too high. So a change in the barrier for electrons between insulators was no better than predicting none.", "caveats": ["By our own rule, a cell is partly crystallised if its cations' strongest Bragg peak is over half a perfect crystal's. Glassy ones have 0.15 to 0.4 of it, and some lie between.", "The hybrid's gaps of these glasses can miss those of real films by about 2 eV either way. Silica's is 9.9 eV against a measured 8.9 (Afanas'ev and Stesmans, 2000), and MgO's barriers on GaN are 2.3 eV for holes and 0.1 for electrons, against a measured 1.2 and 2.8 (Supardan and colleagues, 2019)."], "quench_ps": 13.8, "partly_crystallised": false, "strongest_bragg_peak_of_the_cations": 0.26, "barriers_ev": {"electrons": 1.836, "holes": 0.834}, "r2scan_gap_at_one_k_point_ev": 2.373, "largest_force_left_ev_angstrom": 0.105, "structure_from_learned_potential": {"lattice_angstrom": [[9.567, 5.524, 0.0], [-9.567, 5.524, 0.0], [0.0, 0.0, 47.347]], "sites_fractional": [["Ga", 0.9966, 0.5026, 0.5927], ["Ga", 0.1595, 0.8295, 0.5926], ["Ga", 0.996, 0.0022, 0.5919], ["Ga", 0.166, 0.3354, 0.5937], ["Ga", 0.3301, 0.6623, 0.5952], ["Ga", 0.3269, 0.1632, 0.593], ["Ga", 0.4968, 0.5008, 0.5935], ["Ga", 0.6662, 0.8366, 0.5925], ["Ga", 0.494, 0.9981, 0.5945], ["Ga", 0.6636, 0.3356, 0.5844], ["Ga", 0.8265, 0.669, 0.592], ["Ga", 0.8316, 0.1728, 0.5931], ["N", 0.1656, 0.6656, 0.5796], ["N", 0.3288, 0.9971, 0.5795], ["N", 0.1647, 0.169, 0.5788], ["N", 0.3313, 0.4993, 0.5791], ["N", 0.4955, 0.8332, 0.5802], ["N", 0.4944, 0.3315, 0.579], ["N", 0.661, 0.6677, 0.5787], ["N", 0.83, 0.0057, 0.5786], ["N", 0.6613, 0.1658, 0.5794], ["N", 0.8304, 0.5028, 0.5779], ["N", 0.9952, 0.8339, 0.5789], ["N", 0.9987, 0.3363, 0.5797], ["Ga", 0.1678, 0.6668, 0.5383], ["Ga", 0.3329, 0.9994, 0.5382], ["Ga", 0.1663, 0.1673, 0.5379], ["Ga", 0.3328, 0.5002, 0.5382], ["Ga", 0.4988, 0.8326, 0.5387], ["Ga", 0.4968, 0.3332, 0.537], ["Ga", 0.6656, 0.6669, 0.5378], ["Ga", 0.8329, 0.0005, 0.5377], ["Ga", 0.6659, 0.164, 0.5372], ["Ga", 0.8353, 0.5023, 0.5366], ["Ga", 1.0, 0.8339, 0.5377], ["Ga", 0.0005, 0.3336, 0.5382], ["N", 0.0, 0.5, 0.5242], ["N", 0.1667, 0.8333, 0.5242], ["N", 0.0, 0.0, 0.5242], ["N", 0.1667, 0.3333, 0.5242], ["N", 0.3333, 0.6667, 0.5242], ["N", 0.3333, 0.1667, 0.5242], ["N", 0.5, 0.5, 0.5242], ["N", 0.6667, 0.8333, 0.5242], ["N", 0.5, 0.0, 0.5242], ["N", 0.6667, 0.3333, 0.5242], ["N", 0.8333, 0.6667, 0.5242], ["N", 0.8333, 0.1667, 0.5242], ["Ga", 0.0, 0.5, 0.4829], ["Ga", 0.1667, 0.8333, 0.4829], ["Ga", 0.0, 0.0, 0.4829], ["Ga", 0.1667, 0.3333, 0.4829], ["Ga", 0.3333, 0.6667, 0.4829], ["Ga", 0.3333, 0.1667, 0.4829], ["Ga", 0.5, 0.5, 0.4829], ["Ga", 0.6667, 0.8333, 0.4829], ["Ga", 0.5, 0.0, 0.4829], ["Ga", 0.6667, 0.3333, 0.4829], ["Ga", 0.8333, 0.6667, 0.4829], ["Ga", 0.8333, 0.1667, 0.4829], ["N", 0.1667, 0.6667, 0.4694], ["N", 0.3333, 1.0, 0.4694], ["N", 0.1667, 0.1667, 0.4694], ["N", 0.3333, 0.5, 0.4694], ["N", 0.5, 0.8333, 0.4694], ["N", 0.5, 0.3333, 0.4694], ["N", 0.6667, 0.6667, 0.4694], ["N", 0.8333, 1.0, 0.4694], ["N", 0.6667, 0.1667, 0.4694], ["N", 0.8333, 0.5, 0.4694], ["N", 0.0, 0.8333, 0.4694], ["N", 1.0, 0.3333, 0.4694], ["Ga", 0.1667, 0.6667, 0.428], ["Ga", 0.3333, 1.0, 0.428], ["Ga", 0.1667, 0.1667, 0.428], ["Ga", 0.3333, 0.5, 0.428], ["Ga", 0.5, 0.8333, 0.428], ["Ga", 0.5, 0.3333, 0.428], ["Ga", 0.6667, 0.6667, 0.428], ["Ga", 0.8333, 1.0, 0.428], ["Ga", 0.6667, 0.1667, 0.428], ["Ga", 0.8333, 0.5, 0.428], ["Ga", 0.0, 0.8333, 0.428], ["Ga", 1.0, 0.3333, 0.428], ["N", 0.0, 0.5, 0.4145], ["N", 0.1667, 0.8333, 0.4145], ["N", 0.0, 0.0, 0.4145], ["N", 0.1667, 0.3333, 0.4145], ["N", 0.3333, 0.6667, 0.4145], ["N", 0.3333, 0.1667, 0.4145], ["N", 0.5, 0.5, 0.4145], ["N", 0.6667, 0.8333, 0.4145], ["N", 0.5, 0.0, 0.4145], ["N", 0.6667, 0.3333, 0.4145], ["N", 0.8333, 0.6667, 0.4145], ["N", 0.8333, 0.1667, 0.4145], ["Ga", 0.0, 0.5, 0.3732], ["Ga", 0.1667, 0.8333, 0.3732], ["Ga", 0.0, 0.0, 0.3732], ["Ga", 0.1667, 0.3333, 0.3732], ["Ga", 0.3333, 0.6667, 0.3732], ["Ga", 0.3333, 0.1667, 0.3732], ["Ga", 0.5, 0.5, 0.3732], ["Ga", 0.6667, 0.8333, 0.3732], ["Ga", 0.5, 0.0, 0.3732], ["Ga", 0.6667, 0.3333, 0.3732], ["Ga", 0.8333, 0.6667, 0.3732], ["Ga", 0.8333, 0.1667, 0.3732], ["N", 0.1667, 0.6667, 0.3597], ["N", 0.3333, 1.0, 0.3597], ["N", 0.1667, 0.1667, 0.3597], ["N", 0.3333, 0.5, 0.3597], ["N", 0.5, 0.8333, 0.3597], ["N", 0.5, 0.3333, 0.3597], ["N", 0.6667, 0.6667, 0.3597], ["N", 0.8333, 1.0, 0.3597], ["N", 0.6667, 0.1667, 0.3597], ["N", 0.8333, 0.5, 0.3597], ["N", 0.0, 0.8333, 0.3597], ["N", 1.0, 0.3333, 0.3597], ["H", 0.3333, 1.0, 0.3381], ["H", 0.1667, 0.1667, 0.3381], ["H", 0.3333, 0.5, 0.3381], ["H", 0.5, 0.8333, 0.3381], ["H", 0.6667, 0.6667, 0.3381], ["H", 0.6667, 0.1667, 0.3381], ["H", 0.8333, 0.5, 0.3381], ["H", 0.0, 0.8333, 0.3381], ["H", 1.0, 0.3333, 0.3381], ["Ga", 0.0086, 0.5051, 0.9992], ["Ga", 0.1726, 0.8374, 0.9996], ["Ga", 0.0044, 0.001, 0.9995], ["Ga", 0.1717, 0.3351, 0.0076], ["Ga", 0.3382, 0.6708, 0.0011], ["Ga", 0.339, 0.1656, 0.0002], ["Ga", 0.507, 0.5008, 0.0008], ["Ga", 0.6716, 0.837, 0.9997], ["Ga", 0.5093, 0.0062, 0.9989], ["Ga", 0.6743, 0.3384, 0.9993], ["Ga", 0.8417, 0.6732, 0.9983], ["Ga", 0.8362, 0.1702, 0.9997], ["N", 0.1718, 0.6701, 0.0137], ["N", 0.3401, 0.0013, 0.0139], ["N", 0.1717, 0.1676, 0.0136], ["N", 0.3395, 0.5023, 0.0143], ["N", 0.5056, 0.8376, 0.0134], ["N", 0.5056, 0.3346, 0.0136], ["N", 0.673, 0.6698, 0.0129], ["N", 0.8381, 0.0034, 0.0132], ["N", 0.6723, 0.1728, 0.0139], ["N", 0.8405, 0.5048, 0.0127], ["N", 0.0056, 0.8367, 0.0138], ["N", 0.0048, 0.3368, 0.0136], ["Ga", 0.167, 0.6674, 0.0548], ["Ga", 0.3344, 0.9995, 0.0547], ["Ga", 0.1671, 0.1644, 0.0556], ["Ga", 0.3359, 0.5021, 0.056], ["Ga", 0.5014, 0.835, 0.0546], ["Ga", 0.5011, 0.3332, 0.0547], ["Ga", 0.6685, 0.6678, 0.0545], ["Ga", 0.8338, 0.0003, 0.0545], ["Ga", 0.6667, 0.1673, 0.0547], ["Ga", 0.8339, 0.5009, 0.0542], ["Ga", 0.0005, 0.8331, 0.0546], ["Ga", 0.9984, 0.3337, 0.0555], ["N", 0.0, 0.5, 0.0684], ["N", 0.1667, 0.8333, 0.0684], ["N", 0.0, 0.0, 0.0684], ["N", 0.1667, 0.3333, 0.0684], ["N", 0.3333, 0.6667, 0.0684], ["N", 0.3333, 0.1667, 0.0684], ["N", 0.5, 0.5, 0.0684], ["N", 0.6667, 0.8333, 0.0684], ["N", 0.5, 0.0, 0.0684], ["N", 0.6667, 0.3333, 0.0684], ["N", 0.8333, 0.6667, 0.0684], ["N", 0.8333, 0.1667, 0.0684], ["Ga", 0.0, 0.5, 0.1097], ["Ga", 0.1667, 0.8333, 0.1097], ["Ga", 0.0, 0.0, 0.1097], ["Ga", 0.1667, 0.3333, 0.1097], ["Ga", 0.3333, 0.6667, 0.1097], ["Ga", 0.3333, 0.1667, 0.1097], ["Ga", 0.5, 0.5, 0.1097], ["Ga", 0.6667, 0.8333, 0.1097], ["Ga", 0.5, 0.0, 0.1097], ["Ga", 0.6667, 0.3333, 0.1097], ["Ga", 0.8333, 0.6667, 0.1097], ["Ga", 0.8333, 0.1667, 0.1097], ["N", 0.1667, 0.6667, 0.1232], ["N", 0.3333, 1.0, 0.1232], ["N", 0.1667, 0.1667, 0.1232], ["N", 0.3333, 0.5, 0.1232], ["N", 0.5, 0.8333, 0.1232], ["N", 0.5, 0.3333, 0.1232], ["N", 0.6667, 0.6667, 0.1232], ["N", 0.8333, 1.0, 0.1232], ["N", 0.6667, 0.1667, 0.1232], ["N", 0.8333, 0.5, 0.1232], ["N", 0.0, 0.8333, 0.1232], ["N", 1.0, 0.3333, 0.1232], ["Ga", 0.1667, 0.6667, 0.1646], ["Ga", 0.3333, 1.0, 0.1646], ["Ga", 0.1667, 0.1667, 0.1646], ["Ga", 0.3333, 0.5, 0.1646], ["Ga", 0.5, 0.8333, 0.1646], ["Ga", 0.5, 0.3333, 0.1646], ["Ga", 0.6667, 0.6667, 0.1646], ["Ga", 0.8333, 1.0, 0.1646], ["Ga", 0.6667, 0.1667, 0.1646], ["Ga", 0.8333, 0.5, 0.1646], ["Ga", 0.0, 0.8333, 0.1646], ["Ga", 1.0, 0.3333, 0.1646], ["N", 0.0, 0.5, 0.1781], ["N", 0.1667, 0.8333, 0.1781], ["N", 0.0, 0.0, 0.1781], ["N", 0.1667, 0.3333, 0.1781], ["N", 0.3333, 0.6667, 0.1781], ["N", 0.3333, 0.1667, 0.1781], ["N", 0.5, 0.5, 0.1781], ["N", 0.6667, 0.8333, 0.1781], ["N", 0.5, 0.0, 0.1781], ["N", 0.6667, 0.3333, 0.1781], ["N", 0.8333, 0.6667, 0.1781], ["N", 0.8333, 0.1667, 0.1781], ["Ga", 0.0, 0.5, 0.2194], ["Ga", 0.1667, 0.8333, 0.2194], ["Ga", 0.0, 0.0, 0.2194], ["Ga", 0.1667, 0.3333, 0.2194], ["Ga", 0.3333, 0.6667, 0.2194], ["Ga", 0.3333, 0.1667, 0.2194], ["Ga", 0.5, 0.5, 0.2194], ["Ga", 0.6667, 0.8333, 0.2194], ["Ga", 0.5, 0.0, 0.2194], ["Ga", 0.6667, 0.3333, 0.2194], ["Ga", 0.8333, 0.6667, 0.2194], ["Ga", 0.8333, 0.1667, 0.2194], ["N", 0.1667, 0.6667, 0.2329], ["N", 0.3333, 1.0, 0.2329], ["N", 0.1667, 0.1667, 0.2329], ["N", 0.3333, 0.5, 0.2329], ["N", 0.5, 0.8333, 0.2329], ["N", 0.5, 0.3333, 0.2329], ["N", 0.6667, 0.6667, 0.2329], ["N", 0.8333, 1.0, 0.2329], ["N", 0.6667, 0.1667, 0.2329], ["N", 0.8333, 0.5, 0.2329], ["N", 0.0, 0.8333, 0.2329], ["N", 1.0, 0.3333, 0.2329], ["H", 0.3333, 1.0, 0.2545], ["H", 0.1667, 0.1667, 0.2545], ["H", 0.3333, 0.5, 0.2545], ["H", 0.5, 0.8333, 0.2545], ["H", 0.6667, 0.6667, 0.2545], ["H", 0.6667, 0.1667, 0.2545], ["H", 0.8333, 0.5, 0.2545], ["H", 0.0, 0.8333, 0.2545], ["H", 1.0, 0.3333, 0.2545], ["O", 0.3772, 0.0693, 0.7465], ["Sc", 0.7942, 0.4713, 0.7072], ["Sc", 0.2607, 0.9417, 0.8253], ["O", 0.306, 0.141, 0.6313], ["O", 0.2599, 0.2302, 0.7412], ["O", 0.9114, 0.02, 0.7199], ["O", 0.5281, 0.4852, 0.8001], ["O", 0.9602, 0.3059, 0.8324], ["O", 0.1244, 0.4111, 0.9022], ["O", 0.8125, 0.2931, 0.6945], ["O", 0.1965, 0.4701, 0.6896], ["Sc", 0.3089, 0.4423, 0.8873], ["O", 0.6654, 0.8311, 0.9602], ["Y", 0.1778, 0.0508, 0.7682], ["O", 0.9986, 0.1827, 0.6748], ["O", 0.2132, 0.9991, 0.9079], ["O", 0.7864, 0.6696, 0.8588], ["O", 0.5989, 0.3957, 0.732], ["O", 0.4174, 0.3534, 0.9041], ["Sc", 0.0282, 0.8605, 0.9356], ["Sc", 0.8352, 0.0367, 0.6512], ["O", 0.2579, 0.4591, 0.8465], ["O", 0.6852, 0.3577, 0.9593], ["O", 0.6668, 0.4082, 0.6714], ["Sc", 0.1896, 0.8325, 0.8839], ["Y", 0.6564, 0.6818, 0.8245], ["O", 0.8625, 0.5262, 0.7478], ["Y", 0.2721, 0.6292, 0.8217], ["O", 0.775, 0.1176, 0.9072], ["Sc", 0.4663, 0.3068, 0.8203], ["O", 0.802, 0.3905, 0.9061], ["O", 0.4275, 0.9223, 0.81], ["O", 0.0294, 0.6844, 0.9122], ["Sc", 0.4154, 0.9497, 0.7208], ["O", 0.8189, 0.6379, 0.7995], ["O", 0.8112, 0.6554, 0.6303], ["Sc", 0.3486, 0.4798, 0.6585], ["Y", 0.9243, 0.2883, 0.8811], ["O", 0.8298, 0.174, 0.9616], ["O", 0.8423, 0.6845, 0.688], ["O", 0.6973, 0.1078, 0.8447], ["O", 0.3416, 0.8251, 0.6839], ["O", 0.6828, 0.014, 0.6803], ["O", 0.8782, 0.4854, 0.8471], ["Sc", 0.7917, 0.1126, 0.7183], ["O", 0.3439, 0.6511, 0.9629], ["O", 0.811, 0.8995, 0.8294], ["O", 0.1095, 0.8329, 0.7977], ["O", 0.0723, 0.8823, 0.8529], ["Y", 0.2939, 0.972, 0.6577], ["O", 0.0033, 0.9982, 0.961], ["Sc", 0.1567, 0.1583, 0.6538], ["O", 0.1812, 0.7265, 0.8454], ["Y", 0.8353, 0.0039, 0.9371], ["Y", 0.2009, 0.6151, 0.9276], ["O", 0.6851, 0.8613, 0.631], ["O", 0.9715, 0.2806, 0.7402], ["O", 0.4925, 0.006, 0.6338], ["Sc", 0.9637, 0.6916, 0.8302], ["O", 0.5071, 0.172, 0.9161], ["O", 0.0226, 0.5113, 0.9603], ["Sc", 0.2041, 0.6461, 0.7018], ["Y", 0.5102, 0.8147, 0.6587], ["Sc", 0.852, 0.0908, 0.8222], ["O", 0.9859, 0.1233, 0.8614], ["Y", 0.1234, 0.2607, 0.7143], ["O", 0.3429, 0.1199, 0.8017], ["O", 0.505, 0.4957, 0.9616], ["O", 0.5907, 0.3178, 0.8537], ["O", 0.9708, 0.5062, 0.6308], ["O", 0.8676, 0.6848, 0.9593], ["O", 0.9886, 0.0244, 0.6299], ["O", 0.3421, 0.6453, 0.6336], ["O", 0.2558, 0.752, 0.7371], ["O", 0.1244, 0.9882, 0.6802], ["Sc", 0.3537, 0.9884, 0.9376], ["O", 0.4036, 0.6163, 0.908], ["Sc", 0.9654, 0.8813, 0.7073], ["Y", 0.0024, 0.3798, 0.6619], ["O", 0.0583, 0.1815, 0.7974], ["Sc", 0.744, 0.4784, 0.8742], ["Sc", 0.7642, 0.3002, 0.8257], ["O", 0.4982, 0.7478, 0.8372], ["Sc", 0.4891, 0.3228, 0.941], ["O", 0.6028, 0.0248, 0.7395], ["Sc", 0.9938, 0.3203, 0.7804], ["Sc", 0.1429, 0.2573, 0.8359], ["Sc", 0.4179, 0.2489, 0.716], ["Sc", 0.8804, 0.531, 0.9395], ["O", 0.8209, 0.1942, 0.6325], ["O", 0.0565, 0.868, 0.7413], ["O", 0.3233, 0.8263, 0.9113], ["Sc", 0.92, 0.9113, 0.8665], ["O", 0.1721, 0.3412, 0.6329], ["Y", 0.5399, 0.0938, 0.7783], ["O", 0.3053, 0.2397, 0.8506], ["O", 0.1824, 0.8531, 0.9611], ["O", 0.4986, 0.4853, 0.6317], ["Y", 0.0637, 0.6894, 0.7625], ["Sc", 0.6868, 0.1903, 0.9349], ["Sc", 0.5145, 0.9327, 0.8478], ["O", 0.7858, 0.1842, 0.7912], ["O", 0.1102, 0.5309, 0.7875], ["Sc", 0.6594, 0.5819, 0.6607], ["O", 0.3484, 0.1639, 0.9618], ["O", 0.1355, 0.8074, 0.6313], ["Sc", 0.6884, 0.4817, 0.7716], ["O", 0.5207, 0.6376, 0.6771], ["O", 0.4545, 0.1099, 0.6912], ["O", 0.3089, 0.2986, 0.6835], ["O", 0.6331, 0.3094, 0.7957], ["O", 0.3769, 0.9987, 0.8622], ["Sc", 0.5049, 0.6584, 0.9435], ["Y", 0.6423, 0.1958, 0.6637], ["Sc", 0.9689, 0.6652, 0.6527], ["O", 0.5282, 0.0287, 0.9603], ["O", 0.0128, 0.5753, 0.687], ["O", 0.896, 0.8871, 0.908], ["Sc", 0.3855, 0.1714, 0.8829]]}, "structure_after_r2scan": {"lattice_angstrom": [[9.567, 5.524, 0.0], [-9.567, 5.524, 0.0], [0.0, 0.0, 47.347]], "sites_fractional": [["Ga", 0.9965, 0.4996, 0.5927], ["Ga", 0.1586, 0.8261, 0.5927], ["Ga", 0.9955, 0.9995, 0.592], ["Ga", 0.1656, 0.3322, 0.5939], ["Ga", 0.3298, 0.6591, 0.5951], ["Ga", 0.3261, 0.16, 0.5931], ["Ga", 0.4962, 0.4973, 0.5936], ["Ga", 0.6656, 0.8336, 0.5926], ["Ga", 0.4934, 0.9951, 0.5945], ["Ga", 0.6638, 0.3339, 0.5849], ["Ga", 0.8261, 0.666, 0.5921], ["Ga", 0.8311, 0.1697, 0.5933], ["N", 0.1655, 0.6629, 0.5795], ["N", 0.3281, 0.9941, 0.5795], ["N", 0.1641, 0.1662, 0.5789], ["N", 0.3308, 0.4962, 0.5791], ["N", 0.4954, 0.8306, 0.5802], ["N", 0.4939, 0.3285, 0.579], ["N", 0.6606, 0.6649, 0.5788], ["N", 0.8296, 0.0031, 0.5787], ["N", 0.6613, 0.1638, 0.5795], ["N", 0.8308, 0.5008, 0.578], ["N", 0.9947, 0.8314, 0.579], ["N", 0.9983, 0.3333, 0.5797], ["Ga", 0.1677, 0.6665, 0.5384], ["Ga", 0.3327, 0.999, 0.5384], ["Ga", 0.1663, 0.1672, 0.5381], ["Ga", 0.3327, 0.4998, 0.5384], ["Ga", 0.4988, 0.8323, 0.5388], ["Ga", 0.4968, 0.3329, 0.5372], ["Ga", 0.6656, 0.6666, 0.5379], ["Ga", 0.8329, 0.0003, 0.5379], ["Ga", 0.6659, 0.1638, 0.5374], ["Ga", 0.8353, 0.5022, 0.5368], ["Ga", 0.9998, 0.8337, 0.5379], ["Ga", 0.0006, 0.3333, 0.5384], ["N", 0.0, 0.5, 0.5242], ["N", 0.1667, 0.8333, 0.5242], ["N", 0.0, 0.0, 0.5242], ["N", 0.1667, 0.3333, 0.5242], ["N", 0.3333, 0.6667, 0.5242], ["N", 0.3333, 0.1667, 0.5242], ["N", 0.5, 0.5, 0.5242], ["N", 0.6667, 0.8333, 0.5242], ["N", 0.5, 0.0, 0.5242], ["N", 0.6667, 0.3333, 0.5242], ["N", 0.8333, 0.6667, 0.5242], ["N", 0.8333, 0.1667, 0.5242], ["Ga", 0.0, 0.5, 0.4829], ["Ga", 0.1667, 0.8333, 0.4829], ["Ga", 0.0, 0.0, 0.4829], ["Ga", 0.1667, 0.3333, 0.4829], ["Ga", 0.3333, 0.6667, 0.4829], ["Ga", 0.3333, 0.1667, 0.4829], ["Ga", 0.5, 0.5, 0.4829], ["Ga", 0.6667, 0.8333, 0.4829], ["Ga", 0.5, 0.0, 0.4829], ["Ga", 0.6667, 0.3333, 0.4829], ["Ga", 0.8333, 0.6667, 0.4829], ["Ga", 0.8333, 0.1667, 0.4829], ["N", 0.1667, 0.6667, 0.4694], ["N", 0.3333, 1.0, 0.4694], ["N", 0.1667, 0.1667, 0.4694], ["N", 0.3333, 0.5, 0.4694], ["N", 0.5, 0.8333, 0.4694], ["N", 0.5, 0.3333, 0.4694], ["N", 0.6667, 0.6667, 0.4694], ["N", 0.8333, 1.0, 0.4694], ["N", 0.6667, 0.1667, 0.4694], ["N", 0.8333, 0.5, 0.4694], ["N", 0.0, 0.8333, 0.4694], ["N", 1.0, 0.3333, 0.4694], ["Ga", 0.1667, 0.6667, 0.428], ["Ga", 0.3333, 1.0, 0.428], ["Ga", 0.1667, 0.1667, 0.428], ["Ga", 0.3333, 0.5, 0.428], ["Ga", 0.5, 0.8333, 0.428], ["Ga", 0.5, 0.3333, 0.428], ["Ga", 0.6667, 0.6667, 0.428], ["Ga", 0.8333, 1.0, 0.428], ["Ga", 0.6667, 0.1667, 0.428], ["Ga", 0.8333, 0.5, 0.428], ["Ga", 0.0, 0.8333, 0.428], ["Ga", 1.0, 0.3333, 0.428], ["N", 0.0, 0.5, 0.4145], ["N", 0.1667, 0.8333, 0.4145], ["N", 0.0, 0.0, 0.4145], ["N", 0.1667, 0.3333, 0.4145], ["N", 0.3333, 0.6667, 0.4145], ["N", 0.3333, 0.1667, 0.4145], ["N", 0.5, 0.5, 0.4145], ["N", 0.6667, 0.8333, 0.4145], ["N", 0.5, 0.0, 0.4145], ["N", 0.6667, 0.3333, 0.4145], ["N", 0.8333, 0.6667, 0.4145], ["N", 0.8333, 0.1667, 0.4145], ["Ga", 0.0, 0.5, 0.3732], ["Ga", 0.1667, 0.8333, 0.3732], ["Ga", 0.0, 0.0, 0.3732], ["Ga", 0.1667, 0.3333, 0.3732], ["Ga", 0.3333, 0.6667, 0.3732], ["Ga", 0.3333, 0.1667, 0.3732], ["Ga", 0.5, 0.5, 0.3732], ["Ga", 0.6667, 0.8333, 0.3732], ["Ga", 0.5, 0.0, 0.3732], ["Ga", 0.6667, 0.3333, 0.3732], ["Ga", 0.8333, 0.6667, 0.3732], ["Ga", 0.8333, 0.1667, 0.3732], ["N", 0.1667, 0.6667, 0.3597], ["N", 0.3333, 1.0, 0.3597], ["N", 0.1667, 0.1667, 0.3597], ["N", 0.3333, 0.5, 0.3597], ["N", 0.5, 0.8333, 0.3597], ["N", 0.5, 0.3333, 0.3597], ["N", 0.6667, 0.6667, 0.3597], ["N", 0.8333, 1.0, 0.3597], ["N", 0.6667, 0.1667, 0.3597], ["N", 0.8333, 0.5, 0.3597], ["N", 0.0, 0.8333, 0.3597], ["N", 1.0, 0.3333, 0.3597], ["H", 0.3333, 1.0, 0.3381], ["H", 0.1667, 0.1667, 0.3381], ["H", 0.3333, 0.5, 0.3381], ["H", 0.5, 0.8333, 0.3381], ["H", 0.6667, 0.6667, 0.3381], ["H", 0.6667, 0.1667, 0.3381], ["H", 0.8333, 0.5, 0.3381], ["H", 0.0, 0.8333, 0.3381], ["H", 1.0, 0.3333, 0.3381], ["Ga", 0.0065, 0.5043, 0.9992], ["Ga", 0.1708, 0.8369, 0.9995], ["Ga", 0.0025, 0.0003, 0.9992], ["Ga", 0.1702, 0.3348, 0.0072], ["Ga", 0.3363, 0.6699, 0.0011], ["Ga", 0.3372, 0.1646, 0.9998], ["Ga", 0.5047, 0.4995, 0.0004], ["Ga", 0.6696, 0.8359, 0.9993], ["Ga", 0.5075, 0.0053, 0.9987], ["Ga", 0.6721, 0.3375, 0.9991], ["Ga", 0.8398, 0.6723, 0.9981], ["Ga", 0.8342, 0.1693, 0.9995], ["N", 0.1701, 0.6695, 0.0136], ["N", 0.3387, 0.0007, 0.0137], ["N", 0.1702, 0.167, 0.0134], ["N", 0.3383, 0.5017, 0.0143], ["N", 0.5042, 0.8369, 0.0133], ["N", 0.5037, 0.3338, 0.0134], ["N", 0.671, 0.6688, 0.0127], ["N", 0.8362, 0.0024, 0.0131], ["N", 0.6706, 0.1721, 0.0137], ["N", 0.8386, 0.5041, 0.0127], ["N", 0.0039, 0.8361, 0.0136], ["N", 0.0031, 0.336, 0.0136], ["Ga", 0.1668, 0.6675, 0.0546], ["Ga", 0.3343, 0.9995, 0.0545], ["Ga", 0.167, 0.1644, 0.0553], ["Ga", 0.3358, 0.5019, 0.0558], ["Ga", 0.5013, 0.835, 0.0545], ["Ga", 0.501, 0.3331, 0.0545], ["Ga", 0.6683, 0.6677, 0.0542], ["Ga", 0.8335, 0.0, 0.0543], ["Ga", 0.6664, 0.1673, 0.0545], ["Ga", 0.8336, 0.5008, 0.054], ["Ga", 0.0003, 0.833, 0.0544], ["Ga", 0.9982, 0.3336, 0.0553], ["N", 0.0, 0.5, 0.0684], ["N", 0.1667, 0.8333, 0.0684], ["N", 0.0, 0.0, 0.0684], ["N", 0.1667, 0.3333, 0.0684], ["N", 0.3333, 0.6667, 0.0684], ["N", 0.3333, 0.1667, 0.0684], ["N", 0.5, 0.5, 0.0684], ["N", 0.6667, 0.8333, 0.0684], ["N", 0.5, 0.0, 0.0684], ["N", 0.6667, 0.3333, 0.0684], ["N", 0.8333, 0.6667, 0.0684], ["N", 0.8333, 0.1667, 0.0684], ["Ga", 0.0, 0.5, 0.1097], ["Ga", 0.1667, 0.8333, 0.1097], ["Ga", 0.0, 0.0, 0.1097], ["Ga", 0.1667, 0.3333, 0.1097], ["Ga", 0.3333, 0.6667, 0.1097], ["Ga", 0.3333, 0.1667, 0.1097], ["Ga", 0.5, 0.5, 0.1097], ["Ga", 0.6667, 0.8333, 0.1097], ["Ga", 0.5, 0.0, 0.1097], ["Ga", 0.6667, 0.3333, 0.1097], ["Ga", 0.8333, 0.6667, 0.1097], ["Ga", 0.8333, 0.1667, 0.1097], ["N", 0.1667, 0.6667, 0.1232], ["N", 0.3333, 1.0, 0.1232], ["N", 0.1667, 0.1667, 0.1232], ["N", 0.3333, 0.5, 0.1232], ["N", 0.5, 0.8333, 0.1232], ["N", 0.5, 0.3333, 0.1232], ["N", 0.6667, 0.6667, 0.1232], ["N", 0.8333, 1.0, 0.1232], ["N", 0.6667, 0.1667, 0.1232], ["N", 0.8333, 0.5, 0.1232], ["N", 0.0, 0.8333, 0.1232], ["N", 1.0, 0.3333, 0.1232], ["Ga", 0.1667, 0.6667, 0.1646], ["Ga", 0.3333, 1.0, 0.1646], ["Ga", 0.1667, 0.1667, 0.1646], ["Ga", 0.3333, 0.5, 0.1646], ["Ga", 0.5, 0.8333, 0.1646], ["Ga", 0.5, 0.3333, 0.1646], ["Ga", 0.6667, 0.6667, 0.1646], ["Ga", 0.8333, 1.0, 0.1646], ["Ga", 0.6667, 0.1667, 0.1646], ["Ga", 0.8333, 0.5, 0.1646], ["Ga", 0.0, 0.8333, 0.1646], ["Ga", 1.0, 0.3333, 0.1646], ["N", 0.0, 0.5, 0.1781], ["N", 0.1667, 0.8333, 0.1781], ["N", 0.0, 0.0, 0.1781], ["N", 0.1667, 0.3333, 0.1781], ["N", 0.3333, 0.6667, 0.1781], ["N", 0.3333, 0.1667, 0.1781], ["N", 0.5, 0.5, 0.1781], ["N", 0.6667, 0.8333, 0.1781], ["N", 0.5, 0.0, 0.1781], ["N", 0.6667, 0.3333, 0.1781], ["N", 0.8333, 0.6667, 0.1781], ["N", 0.8333, 0.1667, 0.1781], ["Ga", 0.0, 0.5, 0.2194], ["Ga", 0.1667, 0.8333, 0.2194], ["Ga", 0.0, 0.0, 0.2194], ["Ga", 0.1667, 0.3333, 0.2194], ["Ga", 0.3333, 0.6667, 0.2194], ["Ga", 0.3333, 0.1667, 0.2194], ["Ga", 0.5, 0.5, 0.2194], ["Ga", 0.6667, 0.8333, 0.2194], ["Ga", 0.5, 0.0, 0.2194], ["Ga", 0.6667, 0.3333, 0.2194], ["Ga", 0.8333, 0.6667, 0.2194], ["Ga", 0.8333, 0.1667, 0.2194], ["N", 0.1667, 0.6667, 0.2329], ["N", 0.3333, 1.0, 0.2329], ["N", 0.1667, 0.1667, 0.2329], ["N", 0.3333, 0.5, 0.2329], ["N", 0.5, 0.8333, 0.2329], ["N", 0.5, 0.3333, 0.2329], ["N", 0.6667, 0.6667, 0.2329], ["N", 0.8333, 1.0, 0.2329], ["N", 0.6667, 0.1667, 0.2329], ["N", 0.8333, 0.5, 0.2329], ["N", 0.0, 0.8333, 0.2329], ["N", 1.0, 0.3333, 0.2329], ["H", 0.3333, 1.0, 0.2545], ["H", 0.1667, 0.1667, 0.2545], ["H", 0.3333, 0.5, 0.2545], ["H", 0.5, 0.8333, 0.2545], ["H", 0.6667, 0.6667, 0.2545], ["H", 0.6667, 0.1667, 0.2545], ["H", 0.8333, 0.5, 0.2545], ["H", 0.0, 0.8333, 0.2545], ["H", 1.0, 0.3333, 0.2545], ["O", 0.3737, 0.0574, 0.7461], ["Sc", 0.7922, 0.4614, 0.7072], ["Sc", 0.2528, 0.9299, 0.8253], ["O", 0.3023, 0.1333, 0.6312], ["O", 0.2548, 0.2161, 0.7407], ["O", 0.9059, 0.0059, 0.7193], ["O", 0.5229, 0.4725, 0.8001], ["O", 0.9537, 0.2948, 0.831], ["O", 0.1165, 0.406, 0.9023], ["O", 0.8103, 0.2835, 0.6948], ["O", 0.1938, 0.4606, 0.6895], ["Sc", 0.3006, 0.4351, 0.8876], ["O", 0.6628, 0.8288, 0.96], ["Y", 0.175, 0.037, 0.7675], ["O", 0.9958, 0.1738, 0.6753], ["O", 0.2091, 0.993, 0.9077], ["O", 0.7785, 0.6555, 0.8593], ["O", 0.5953, 0.3844, 0.7315], ["O", 0.4108, 0.3455, 0.9032], ["Sc", 0.024, 0.8572, 0.9355], ["Sc", 0.8333, 0.0284, 0.6516], ["O", 0.2493, 0.4467, 0.8468], ["O", 0.6807, 0.3558, 0.9593], ["O", 0.6675, 0.3993, 0.6708], ["Sc", 0.1836, 0.8241, 0.884], ["Y", 0.6489, 0.6678, 0.8248], ["O", 0.8576, 0.5146, 0.7479], ["Y", 0.2653, 0.6185, 0.8221], ["O", 0.7727, 0.116, 0.9069], ["Sc", 0.4596, 0.2925, 0.8196], ["O", 0.7962, 0.384, 0.9067], ["O", 0.4178, 0.9051, 0.8104], ["O", 0.0252, 0.68, 0.9126], ["Sc", 0.4123, 0.939, 0.7206], ["O", 0.8118, 0.62, 0.8004], ["O", 0.8098, 0.6481, 0.6303], ["Sc", 0.3465, 0.4715, 0.6586], ["Y", 0.9194, 0.2871, 0.8801], ["O", 0.8271, 0.1719, 0.9615], ["O", 0.8391, 0.6736, 0.6878], ["O", 0.6887, 0.0947, 0.8442], ["O", 0.3368, 0.8144, 0.6835], ["O", 0.6804, 0.005, 0.6804], ["O", 0.8701, 0.4675, 0.8482], ["Sc", 0.7888, 0.1012, 0.7185], ["O", 0.3401, 0.6478, 0.963], ["O", 0.8021, 0.8847, 0.8296], ["O", 0.1026, 0.8153, 0.7981], ["O", 0.0648, 0.8705, 0.8528], ["Y", 0.2922, 0.9642, 0.6576], ["O", 0.0002, 0.9964, 0.9608], ["Sc", 0.1542, 0.1498, 0.6541], ["O", 0.1711, 0.7118, 0.8463], ["Y", 0.8327, 0.0025, 0.9365], ["Y", 0.1952, 0.6099, 0.9278], ["O", 0.6831, 0.8546, 0.631], ["O", 0.9668, 0.2661, 0.7407], ["O", 0.4904, 0.9989, 0.6337], ["Sc", 0.9574, 0.6765, 0.8309], ["O", 0.5028, 0.1678, 0.9159], ["O", 0.0178, 0.5084, 0.9605], ["Sc", 0.2006, 0.636, 0.7017], ["Y", 0.508, 0.8068, 0.6588], ["Sc", 0.8443, 0.0768, 0.8221], ["O", 0.9769, 0.112, 0.8606], ["Y", 0.1212, 0.2528, 0.7146], ["O", 0.3389, 0.1041, 0.8009], ["O", 0.4992, 0.4917, 0.9613], ["O", 0.5828, 0.3045, 0.8532], ["O", 0.9701, 0.4989, 0.6308], ["O", 0.8641, 0.682, 0.9593], ["O", 0.9864, 0.0177, 0.6299], ["O", 0.342, 0.6391, 0.6333], ["O", 0.2532, 0.7412, 0.7371], ["O", 0.1211, 0.978, 0.6801], ["Sc", 0.3507, 0.9837, 0.9374], ["O", 0.3966, 0.6088, 0.9083], ["Sc", 0.9623, 0.8692, 0.7073], ["Y", 0.999, 0.3706, 0.6622], ["O", 0.0523, 0.1682, 0.7973], ["Sc", 0.7337, 0.464, 0.8741], ["Sc", 0.7559, 0.2856, 0.8252], ["O", 0.4909, 0.7334, 0.8382], ["Sc", 0.484, 0.3186, 0.9403], ["O", 0.5988, 0.0128, 0.7394], ["Sc", 0.9878, 0.3074, 0.7811], ["Sc", 0.1362, 0.2448, 0.8356], ["Sc", 0.414, 0.2372, 0.7156], ["Sc", 0.8758, 0.5277, 0.9394], ["O", 0.8197, 0.1866, 0.6327], ["O", 0.0538, 0.8538, 0.741], ["O", 0.3189, 0.8205, 0.9114], ["Sc", 0.9129, 0.9005, 0.8663], ["O", 0.1692, 0.3336, 0.6331], ["Y", 0.5326, 0.0767, 0.7785], ["O", 0.2975, 0.223, 0.8495], ["O", 0.1794, 0.8499, 0.961], ["O", 0.4964, 0.4768, 0.6315], ["Y", 0.0596, 0.6752, 0.7626], ["Sc", 0.6844, 0.1886, 0.9346], ["Sc", 0.5065, 0.919, 0.8482], ["O", 0.7774, 0.1686, 0.7909], ["O", 0.1058, 0.5192, 0.7877], ["Sc", 0.6576, 0.5726, 0.6606], ["O", 0.3449, 0.1607, 0.9616], ["O", 0.1333, 0.8003, 0.6313], ["Sc", 0.6823, 0.4686, 0.7714], ["O", 0.5194, 0.6295, 0.6769], ["O", 0.4515, 0.0995, 0.691], ["O", 0.3062, 0.2897, 0.6835], ["O", 0.626, 0.2945, 0.7951], ["O", 0.3697, 0.9866, 0.8622], ["Sc", 0.5009, 0.656, 0.9433], ["Y", 0.6405, 0.1862, 0.6641], ["Sc", 0.9667, 0.6564, 0.6527], ["O", 0.525, 0.0262, 0.9602], ["O", 0.0095, 0.5656, 0.6871], ["O", 0.8922, 0.8831, 0.9081], ["Sc", 0.3796, 0.1619, 0.8824]]}, "definitions": "The barrier for holes is the channel's valence edge less the insulator's, and that for electrons is the insulator's conduction edge less the channel's. By our own rule, the glass's valence edge passes over one filled level for every 20 anions, which in oxides usually puts it 0.2 to 0.7 eV under the highest, and with nitrogen can put it further. Its conduction edge passes over up to as many empty levels that are spread over fewer than ten atoms.", "run_times": ["r²SCAN and HSE06 on the channel's crystal (4 atoms): 11 s on 16 vCPUs (Intel Xeon).", "melt, quench and vibrations of the glass with PET-MAD, 6 runs (100 atoms): 2,417 to 2,823 s each on 4 vCPUs (AMD EPYC).", "r²SCAN relaxation of the glass in the DFT code, 6 runs (100 atoms): 148 to 355 s each on 16 vCPUs (AMD EPYC, Intel Xeon).", "levels of the glass in the DFT code, once with HSE06 and twice with dielectric-dependent PBE0, 6 runs (100 atoms): 226 to 537 s each on 16 vCPUs (AMD EPYC, Intel Xeon).", "melt and quench of the insulator on the channel with PET-MAD, 10 runs (287 atoms): 957 to 1,281 s each on 16 vCPUs (AMD EPYC, Intel Xeon).", "r²SCAN relaxation of the stack in the DFT code, 10 runs (377 atoms): 318 to 1,004 s each on 16 vCPUs (AMD EPYC, Intel Xeon)."]}